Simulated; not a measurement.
{"formula": "Ga2TeS4", "space_group": "I4/m", "property": "point defect", "of": {"defect": "interstitial H"}, "method": {"name": "HSE06 supercell at one k-point, with the atoms held where r²SCAN+rVV10 left them after a search in PBEsol, and corrected for its size", "program": "VASP 6.6.1, with our DFT code for the band gap and the permittivities, and pydefect 0.10.1 for the correction", "known_error": "Hydrogen's levels were 0.09 eV from measured ones on average in eight semiconductors."}, "notes": ["Charges from +1 to −1 were calculated, in a supercell of 56 atoms whose images lie 11.9 Å apart. There, at one mean-value k-point, away from Γ, VASP relaxed eleven defect structures with PBEsol, and then, with r²SCAN+rVV10, the best at each charge that the defect held. A relaxation stops, often at its first step in the second functional, once it is predicted to gain under 4 meV more in the first or 8 meV in the second, and that gain is counted. One that runs out of steps may have up to 50 meV left. The size correction (after Kumagai and Oba) uses a static permittivity of 8 to 21 by axis.", "VASP then ran HSE06 on three of the defect's structures and on the perfect cell, with the atoms held. Those are the states that were stable in r²SCAN or might become so, and the hybrid hasn't tested any other charge. The valence-band top is the perfect cell's highest level, moved by r²SCAN's step from its k-point to the true top, and the gap of 2.6 eV is HSE06's by our DFT code. These values leave out spin–orbit coupling, which hardly changes the ground state's gap.", "Only its likeliest places were calculated, so a lower one may have been missed. Only the nearest neighbours are listed, so longer bonds may be left out.", "The remaining notes are on the crystal's structure and ground state.", "The gap in r²SCAN+rVV10 is typically 20 to 30% too narrow, by our tests."], "caution": "Some of these results are doubtful; see the notes after them.", "values": {"host_band_gap_eV": 2.59, "stable_charges": [1, -1], "further_charges_may_be_stable": true, "transition_levels": [{"charges": "+1/-1", "above_valence_band_eV": 1.66, "below_conduction_band_eV": 0.93}]}, "structure": {"cell": {"a": 7.246, "c": 6.138}, "sites": [["Ga", "4d", 0, 0.5, 0.25], ["Te", "2a", 0, 0, 0], ["S", "8h", 0.1662, 0.333, 0]], "relaxed_in": "r²SCAN+rVV10", "starting_structure": "a calculated one from the Alexandria database"}, "ground_state": {"method": "r²SCAN+rVV10", "program": "our DFT code", "energy_above_hull_meV_per_atom": 8, "magnetic_order": "none"}, "notes_on_the_results": {"notes": ["As the Fermi level rises through the gap, the defect's charge goes from +1 to −1. (+1/−1) lies 1.66 eV above the valence-band top and 0.93 eV below the conduction-band bottom. It takes more than one electron at once, but there the charge 0 lies 0.10 eV higher, so near that a negative U isn't shown.", "Counting from the valence-band top, the study from r²SCAN+rVV10's energies, in the same gap, has (+1/−1) at 1.55 eV.", "At a charge of +1, it has 1 S at 1.34 Å. At a charge of −1, it has 1 Te at 1.72 Å and 1 S at 1.91 Å, and 2 S atoms have moved 0.7 Å away from it.", "HSE06 often makes so wide a gap too narrow, by a few tenths of an eV or, in the widest, by over 2 eV, so levels may lie further from one edge or both than is given, and one just inside the true gap may be missed."]}, "run_times": {"this_property": ["Our DFT code, r²SCAN single point, 2 runs (7 atoms): 8 s (4×4×4 k-mesh) and 10 s (256 k-points) on 4 vCPUs (AMD EPYC).", "Our DFT code, r²SCAN single point with band energies, 4 runs (7 atoms, 4×4×4 k-mesh): from 7 s (bands at 36 k-points) to 12 s (bands at 79 k-points) on 4 vCPUs (AMD EPYC), summing to 35 s.", "Our DFT code, HSE06 single point with band energies (7 atoms, 4×4×4 k-mesh, bands at 4 k-points): 46 s on 16 vCPUs (AMD EPYC).", "Our DFT code, r²SCAN single point with band energies (7 atoms, 108 k-points, bands at 4 k-points): 7 s on 4 vCPUs (AMD EPYC).", "Our DFT code, r²SCAN DFPT Γ-point phonons, permittivity and Born charges with their ground state (7 atoms, 96 k-points, further k-points of its own for the field's response): 15 s on 16 vCPUs (AMD EPYC).", "pydefect, finite-size charge corrections, 13 runs: 2 to 4 s each on 4 vCPUs, summing to 31 s.", "Its runs, timed or not, include those on the perfect crystal, and the semilocal search for the defect's structures."]}}